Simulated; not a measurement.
{"formula": "KI", "space_group": "Fm-3m", "property": "sound speeds, the Debye temperature, and rough estimates of the thermal conductivity", "method": {"name": "Christoffel's equation for sound, starting from the crystal as relaxed in MS2", "program": "VASP 6.6.1", "run_in": "MS2", "by_quantity": ["Debye temperature, longitudinal speed of sound, transverse speed of sound: MS2, from the elastic constants"], "in_general": "The elastic constants, from strained cells in the ground state's own method, give the speeds and the Debye temperature. Cahill's model gives the conductivity of a glass, and Slack's formula a rough one for the crystal, with no scattering calculated and the anharmonicity guessed from Poisson's ratio. In our test on 51 measured crystals, with r²SCAN's elastic constants, Slack's was typically off by a factor of 2.6, either way. The ground state's own program gives the stresses. Our own scripts fit the elastic constants to them, and apply the published formulas."}, "values": {"longitudinal_sound_speed_of_a_polycrystal_in_km/s": 2.6, "shear_sound_speed_of_a_polycrystal_in_km/s": 1.45, "Debye_mean_of_the_sound_speeds_in_km/s": 1.55, "highest_sound_speed_in_any_direction_in_km/s": 3.09, "lowest_sound_speed_in_any_direction_in_km/s": 1.12, "acoustic_impedance_of_a_polycrystal_in_MRayl": 8.0, "Debye_temperature_from_the_elastic_constants_in_K": 130, "least_lattice_thermal_conductivity_at_300_K_by_Cahill's_model_in_W/(m_K)": 0.24, "lattice_thermal_conductivity_at_300_K_by_Slack's_formula_in_W/(m_K)": 1.6}, "structure": {"cell": {"a": 7.087}, "sites": [["K", "4a", 0, 0, 0], ["I", "4b", 0.5, 0.5, 0.5]], "relaxed_in": "MS2", "starting_structure": "a measured one from the Crystallography Open Database"}, "notes_on_the_results": {"notes": ["Sound, from the elastic constants by VASP's MS2: in a polycrystal 2.60 km/s lengthwise and 1.45 in shear, from a bulk modulus of 12.3 GPa, a shear modulus of 6.5 GPa and a density of 3.10 g/cm³. Its acoustic impedance is 8.0 MRayl.", "The three waves' speeds in km/s are 3.09, 1.12 and 1.12 along a. Over all directions they range from 1.12 to 3.09.", "Debye temperature: 130 K, from a mean speed of 1.55 km/s, which is over the single crystal's directions and weights the slowest waves most.", "Cahill's model gives 0.24 W/(m K) at 300 K for the conductivity that its lattice would have as a glass, which is roughly the least that it could have.", "Slack's formula gives 1.6 W/(m K) at 300 K, for 2 atoms in the primitive cell and a Grüneisen parameter of 1.63, which is only guessed from Poisson's ratio, 0.28. No scattering of phonons was calculated."]}, "run_times": {"this_calculation": ["The learned potential PET-OMat, finite-difference Hessian to precondition DFT's relaxation, 2 runs (2 atoms): 1 s each on 4 vCPUs (AMD EPYC).", "VASP, MS2 relaxation in a fixed cell for the elastic constants, 2 runs (2 atoms, 6×6×6 k-mesh, 1 step): 33 to 37 s each on 4 vCPUs (Intel Xeon).", "Together these used 4.8 vCPU-minutes."]}}